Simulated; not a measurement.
{"title": "GeCl₂ leaving (*Ge)₂GeCl₂, on Si₀.₅Ge₀.₅(100)-(2×1), with one Cl on each dimer atom (after 1 Cl₂), at site 3", "sort": "desorption of a product", "process": "chemical etching, by neutral molecules or atoms in a vacuum, with no ions, light or solvent", "equation": "(*Ge)₂GeCl₂ → the surface without it + GeCl₂(g)", "notation": "A star marks an atom that is bound to the rest of the solid, a dot a dangling bond, and (g) one molecule or atom in the gas.", "surface": "Si₀.₅Ge₀.₅(100)-(2×1), with one Cl on each dimer atom. The surface had already been through (*Ge)₂(*SiCl)GeCl + Cl₂(g) → (*Ge)₂GeCl₂ + *SiCl₂. Each earlier step gave the lowest such product that a search found, whatever its barrier. The search for paths began from the prepared form, but the energies count from one that was found later, and that r²SCAN+rVV10 puts 0.09 eV lower (with the same bonds).", "series": [{"series": "A surface atom desorbs with its end groups (the atom's end groups: Cl₂; the atom's bonds to the solid: 2; the earlier steps: 1 × Cl₂; what leaves with it: Cl₂)", "what_changes": "the surface and its site", "here": "Si₀.₅Ge₀.₅(100)-(2×1), with one Cl on each dimer atom; site 3; (*Ge)₂GeCl₂"}, {"series": "A surface atom desorbs with its end groups (the surface: Si₀.₅Ge₀.₅(100)-(2×1), with one X on each dimer atom; the site: atom 52, (*Ge)₂GeX₂; the atom's end groups: X₂; the atom's bonds to the solid: 2; the earlier steps: 1 × X₂; what leaves with it: X₂)", "what_changes": "the halogen X", "here": "Cl"}], "method": {"slab": "The slab was cut from the bulk crystal, with 7 atomic layers and an H-capped back. The lowest 2 layers and their H are held. For this record DFT relaxed all but the 32 held atoms of the slab's 82 (Ge₂₈Si₂₈H₁₆Cl₁₀), in a periodic cell of 11.07 by 11.07 Å at 90° (1.22 nm²) that is 27.5 Å high.", "dft": "Plane-wave PAW DFT in our DFT code, with a cutoff of 510 eV (around which the plane waves fade out), a 2×2 mesh of k-points shifted from Γ by 0.5 and 0.5 of a step, Gaussian smearing of 0.01 eV and a dipole correction. Each gas is one molecule in a box, at the same cutoff. Structures were converged on r²SCAN+rVV10's own forces, to 0.03 eV/Å unless a doubt says otherwise, by our optimiser, in which a learned potential only chooses the next point. Each energy is then a single point with a search for lower electronic states, magnetic ones included. The values in HSE06-D3(BJ), rev-vdW-DF2, RPBE and ωB97M-V are such single points on r²SCAN+rVV10's structures, and not those methods' own minima or saddles. RPBE has no dispersion term, so can put a state that dispersion binds, as it does a large adsorbed molecule, far too high. VASP 6.6.1 repeated r²SCAN+rVV10's single points, with its own PAW datasets and a cutoff of 600 eV.", "search": "Paths were searched with the potential PET-MAD (PET-MAD-S 1.6, learned from r²SCAN without spin), with D3(BJ) added. From 2 choices of reacting atoms it relaxed 114 poses with the bonds half made, tried to climb from 10 of them to saddles, and drove the bonds from 10 other starts, and found 17 paths, repeats included. The choices were of these sorts: directly; with its two neighbours drawn together. 6 of the lowest paths were then tried in DFT. The record gives the lowest, preferring those without side reactions. Each saddle has a negative curvature in DFT, and was followed down on both sides. A lower path, or another reaction altogether, may exist. Beside those counts, a second search from 27 new starts, with another learned potential, offered DFT two further paths. The lowest product was also sought by a second search, from new starts. DFT also relaxed another form of the surface before the step, which another step's search on this surface had reached.", "clusters": "A value “on a cluster” is the slab's in HSE06-D3(BJ), plus the named method's less HSE06-D3(BJ)'s on H18Cl2Ge6Si6, which is cut from each structure around the reacting atoms, with H on its 18 cut bonds. A gas is its own cluster. Those runs are our DFT code's, all-electron and scalar-relativistic, with the functionals in x2c-TZVPPall with added diffuse functions, and with no counterpoise correction. Whatever the cluster leaves out, such as most of a molecule's binding by dispersion, stays the hybrid's. As a test of the cut, the change from r²SCAN+rVV10 to HSE06-D3(BJ) in the barrier differs by 0.05 eV between cluster and slab, or 6% of that value.", "zero_point_terms": "They are harmonic, from the vibrations of 11 atoms at and around the reacting bonds, with all the others held."}, "known_errors": ["Against seven measured activation energies of eliminations from silanes, halodisilanes and germanes in the gas, r²SCAN+rVV10 with zero-point terms was off by 0.18 eV on average (8%), and missed our mark on the changes between like reactions (0.28 eV off, or about 100% of their mean size). On those molecules ωB97M-V (7%) and CCSD(T) (5%) met our marks. Taking SiF₂, SiCl₂, GeCl₂ or GeBr₂ out of a whole dimer on a perfect (100) terrace needed about twice the energy that their measured desorption temperatures imply (2.1 eV or 93% more, for an assumed prefactor of 10¹⁴ per second), which missed our mark, so a real face probably loses them by another route.", "In a random 44 steps with a whole barrier, a harder search from another seed moved that by a mean 0.04 eV (3%), and lowered no highest saddle by over 0.05 eV, but in two it found only a barrier 0.3 or 0.5 eV (5 or 48%) higher. Of eight with a partial or stray path, it lowered one by 1.05 eV (75% of those barriers' mean). Of 11 with no barrier, it gave a saddle in one. ", "Energies are electronic ones, extrapolated to no smearing, with no zero-point, thermal or entropy terms and no spin–orbit coupling. They hold for this slab and coverage, and the slab's size wasn't varied for this case.", "A surface that earlier steps prepared may not be in its lowest form. "], "doubts": ["The alloy is one random arrangement, with each layer half Ge and every dimer Si–Ge, whereas Ge gathers at a real face.", "Some of these results are doubtful; see the notes after them."], "reacting_bonds": {"mechanism_searched": "The reacting Ge atom and its Cl₂ are drawn away from every atom that holds them.", "site_and_mechanism": "with its two neighbours drawn together", "bonds_to_break": ["Ge52–Ge44", "Ge52–Ge45"], "pairs_that_the_search_drew_together": ["Ge44–Ge45"]}, "outcome": "Two saddles were found on the path.", "values": [{"quantity": "barrier", "definition": "The energy of saddle 1 less that of the surface before the step. It's the path's largest rise from a minimum to a later saddle.", "eV": {"r²SCAN+rVV10": 0.86, "HSE06-D3(BJ)": 0.93, "rev-vdW-DF2": 0.52, "RPBE": 0.51, "ωB97M-V on a cluster": 1.05, "r²SCAN+rVV10 in VASP": 0.87}, "agreement": "The slab's 3 methods with dispersion span 0.41 eV, or 48% of r²SCAN+rVV10's value.", "zero_point_term_to_add_eV": {"r²SCAN+rVV10": -0.04}}, {"quantity": "reverse barrier", "definition": "The energy of saddle 1 less that of intermediate 1. It's the largest such rise on the way back from the path's end. Each method takes its own largest such value, among the sound states that it calculated, so in RPBE it's from the path's end to saddle 1.", "eV": {"r²SCAN+rVV10": 0.77, "HSE06-D3(BJ)": 0.83, "rev-vdW-DF2": 0.62, "RPBE": 1.42, "ωB97M-V on a cluster": 1.06, "r²SCAN+rVV10 in VASP": 0.77}, "agreement": "The slab's 3 methods with dispersion span 0.21 eV, or 27% of r²SCAN+rVV10's value.", "zero_point_term_to_add_eV": {"r²SCAN+rVV10": -0.02}}, {"quantity": "largest rise", "definition": "Each method's own largest rise from one state to a later one, between the reactants and the products, among the states that it calculated. In r²SCAN+rVV10 it's from the surface before the step to the products apart.", "eV": {"r²SCAN+rVV10": 0.89, "HSE06-D3(BJ)": 1.1, "rev-vdW-DF2": 0.52, "RPBE": 0.51, "ωB97M-V on a cluster": 1.05, "r²SCAN+rVV10 in VASP": 0.92}, "agreement": "The slab's 3 methods with dispersion span 0.58 eV, or 65% of r²SCAN+rVV10's value.", "zero_point_term_to_add_eV": {"r²SCAN+rVV10": -0.07}}, {"quantity": "reaction energy", "definition": "The energy of the products apart less that of the surface before the step. It's negative where the step releases energy. The surface after is the lowest of 2 relaxed forms.", "eV": {"r²SCAN+rVV10": 0.89, "HSE06-D3(BJ)": 1.1, "rev-vdW-DF2": 0.38, "RPBE": -1.09, "ωB97M-V on a cluster": 1.02, "r²SCAN+rVV10 in VASP": 0.92}, "agreement": "The slab's 3 methods with dispersion agree on the sign, and span 0.72 eV, or 81% of r²SCAN+rVV10's value. RPBE, without dispersion, has the opposite sign to r²SCAN+rVV10.", "zero_point_term_to_add_eV": {"r²SCAN+rVV10": -0.07}}, {"quantity": "reaction energy before anything leaves", "definition": "The energy of the path's end less that of the surface before the step.", "eV": {"r²SCAN+rVV10": 0.58, "HSE06-D3(BJ)": 0.68, "rev-vdW-DF2": 0.09, "RPBE": -0.92, "ωB97M-V on a cluster": 0.64, "r²SCAN+rVV10 in VASP": 0.6}, "agreement": "The slab's 3 methods with dispersion agree on the sign, and span 0.59 eV, or 102% of r²SCAN+rVV10's value. RPBE, without dispersion, has the opposite sign to r²SCAN+rVV10.", "zero_point_term_to_add_eV": {"r²SCAN+rVV10": -0.06}}, {"quantity": "desorption energy of what leaves", "definition": "The energy of the products apart less that of the path's end. It includes the surface's relaxation afterwards, and no barrier to it was searched for.", "eV": {"r²SCAN+rVV10": 0.31, "HSE06-D3(BJ)": 0.42, "rev-vdW-DF2": 0.29, "RPBE": -0.18, "ωB97M-V on a cluster": 0.38, "r²SCAN+rVV10 in VASP": 0.32}, "agreement": "The slab's 3 methods with dispersion agree on the sign, and span 0.13 eV, or 42% of r²SCAN+rVV10's value. RPBE, without dispersion, has the opposite sign to r²SCAN+rVV10.", "zero_point_term_to_add_eV": {"r²SCAN+rVV10": -0.01}}], "rate_constants": {"about": "log₁₀ of rates in s⁻¹ over one saddle at one site, by harmonic transition-state theory. Each takes its method's energies, and r²SCAN+rVV10's quantum vibrations of the atoms that the zero-point terms cover, with those under 50 cm⁻¹ raised to that. The spread is that of the methods with dispersion. It isn't the whole error, since tunnelling, other paths, anharmonic motion and the other atoms' entropy are left out. None is given where a barrier is too low for the theory, or from a molecule that the method binds by under 3kT. They haven't been checked against measurements, and aren't rates of growth or etching.", "tables": [{"of": "From the surface before the step over saddle 1.", "rates": [{"celsius": 25, "log10_per_second": {"r²SCAN+rVV10": -0.6, "HSE06-D3(BJ)": -1.9, "rev-vdW-DF2": 5.2, "RPBE": 5.4, "ωB97M-V on a cluster": -3.8}, "spread_in_decades": 9.0}, {"celsius": 250, "log10_per_second": {"r²SCAN+rVV10": 5.6, "HSE06-D3(BJ)": 4.9, "rev-vdW-DF2": 8.9, "RPBE": 9.0, "ωB97M-V on a cluster": 3.7}, "spread_in_decades": 5.2}, {"celsius": 600, "log10_per_second": {"r²SCAN+rVV10": 8.9, "HSE06-D3(BJ)": 8.5, "rev-vdW-DF2": 10.9, "RPBE": 10.9, "ωB97M-V on a cluster": 7.8}, "spread_in_decades": 3.1}]}, {"of": "Backwards from intermediate 1 over saddle 1.", "rates": [{"celsius": 25, "log10_per_second": {"r²SCAN+rVV10": -0.2, "HSE06-D3(BJ)": -1.2, "rev-vdW-DF2": 2.3, "RPBE": null, "ωB97M-V on a cluster": -5.0}, "spread_in_decades": 7.3}, {"celsius": 250, "log10_per_second": {"r²SCAN+rVV10": 5.3, "HSE06-D3(BJ)": 4.8, "rev-vdW-DF2": 6.8, "RPBE": null, "ωB97M-V on a cluster": 2.6}, "spread_in_decades": 4.2}, {"celsius": 600, "log10_per_second": {"r²SCAN+rVV10": 8.3, "HSE06-D3(BJ)": 8.0, "rev-vdW-DF2": 9.2, "RPBE": null, "ωB97M-V on a cluster": 6.7}, "spread_in_decades": 2.5}]}]}, "notes": ["A separate search over sites and conformers found no product of this equation alone that lies more than 0.05 eV below this path's.", "HSE06-D3(BJ)'s values, and those on a cluster that build on them, are less sure, since the program warned of saddle 1 (dispersion reference change)."], "states": {"about": "All of these are r²SCAN+rVV10's, unless a key names another method. An atom's number is its place in the cell, and a bonded neighbour is any atom within about 1.3 times the sum of the covalent radii, which at a saddle can be a mere contact. Energies count from the surface before the step, with any arriving gas far away. An imaginary wavenumber is from DFT's curvature along a direction that the optimiser's model gave, so its size is a lower limit. Bader's charges are left out where their basins were doubtful, and on a slab with covalent bonds between like atoms, where their signs can mislead. Löwdin's are on another scale, and are too positive by the electrons that their orbitals miss, as their mean shows. A slab's gap and edges are those of the whole thin slab at its k-points, surface states and underside included, so they aren't the material's own. Those points omit Γ, so they can overstate even the slab's gap, and serve only to compare states. Where a molecule has no bound empty level, its LUMO is a state of its box. The dipole is the whole cell's, and is positive where its positive end is on top.", "in_order": [{"state": "the surface before the step", "is": "a minimum", "energy_eV": 0.0, "lengths_Å": {"Ge52–Ge44": 2.48, "Ge52–Ge45": 2.57, "Ge44–Ge45": 4.01}, "bonded_neighbours_Å": {"Ge44": "Si51 2.39, Ge36 2.43, Ge52 2.48, Ge39 2.49", "Ge45": "Si40 2.42, Si53 2.42, Si37 2.48, Ge52 2.57", "Ge52": "Cl76 2.18, Cl81 2.29, Ge44 2.48, Ge45 2.57"}, "loewdin_charges_e": {"Ge44": -0.01, "Ge45": -0.1, "Ge52": 0.55, "mean of all atoms": 0.04}, "gap_eV": {"r²SCAN+rVV10": 1.39, "HSE06-D3(BJ)": 1.81}, "band_edges_from_the_vacuum_eV": {"r²SCAN+rVV10": {"highest_filled": -6.28, "lowest_empty": -4.89}, "HSE06-D3(BJ)": {"highest_filled": -6.56, "lowest_empty": -4.75}}, "dipole_e_Å": -0.89}, {"state": "the path's start", "is": "a minimum", "energy_eV": 0.0, "lengths_Å": {"Ge52–Ge44": 2.48, "Ge52–Ge45": 2.57, "Ge44–Ge45": 4.01}}, {"state": "saddle 1", "is": "a saddle", "energy_eV": 0.86, "lengths_Å": {"Ge52–Ge44": 2.97, "Ge52–Ge45": 3.02, "Ge44–Ge45": 3.75}, "imaginary_wavenumber_per_cm": 99, "bonded_neighbours_Å": {"Ge44": "Si51 2.46, Ge36 2.46, Ge39 2.48, Ge52 2.97", "Ge45": "Si40 2.41, Si37 2.42, Si53 2.43, Ge52 3.02", "Ge52": "Cl76 2.18, Cl81 2.26, Ge44 2.97, Ge45 3.02"}, "loewdin_charges_e": {"Ge44": -0.1, "Ge45": 0.06, "Ge52": 0.43, "mean of all atoms": 0.04}, "gap_eV": {"r²SCAN+rVV10": 0.37, "HSE06-D3(BJ)": 0.63}, "dipole_e_Å": -0.94}, {"state": "intermediate 1", "is": "a minimum", "energy_eV": 0.09, "lengths_Å": {"Ge52–Ge44": 4.43, "Ge52–Ge45": 2.68, "Ge44–Ge45": 4.04}, "bonded_neighbours_Å": {"Ge44": "Cl81 2.31, Si51 2.40, Ge39 2.43, Ge36 2.48", "Ge45": "Si53 2.40, Si37 2.42, Si40 2.45, Ge52 2.68", "Ge52": "Cl76 2.19, Cl81 2.54, Ge45 2.68"}, "loewdin_charges_e": {"Ge44": 0.22, "Ge45": -0.24, "Ge52": 0.44, "mean of all atoms": 0.04}, "gap_eV": {"r²SCAN+rVV10": 1.34, "HSE06-D3(BJ)": 1.71}, "dipole_e_Å": -0.89, "other_bonds_since_the_reactants": "Ge44–Cl81 formed"}, {"state": "saddle 2", "is": "a saddle", "energy_eV": 0.62, "lengths_Å": {"Ge52–Ge44": 5.57, "Ge52–Ge45": 4.86, "Ge44–Ge45": 3.21}, "imaginary_wavenumber_per_cm": 23, "bonded_neighbours_Å": {"Ge44": "Ge36 2.45, Ge39 2.46, Si51 2.52", "Ge45": "Si37 2.43, Si40 2.45, Si53 2.51", "Ge52": "Cl76 2.19, Cl81 2.21"}, "loewdin_charges_e": {"Ge44": 0.02, "Ge45": -0.06, "Ge52": 0.54, "mean of all atoms": 0.04}, "gap_eV": {"r²SCAN+rVV10": 0.66, "HSE06-D3(BJ)": 1.02}, "dipole_e_Å": -1.15}, {"state": "the path's end", "is": "a minimum", "energy_eV": 0.58, "lengths_Å": {"Ge52–Ge44": 6.42, "Ge52–Ge45": 5.73, "Ge44–Ge45": 3.18}, "bonded_neighbours_Å": {"Ge44": "Ge36 2.45, Ge39 2.46, Si51 2.51", "Ge45": "Si37 2.42, Si40 2.45, Si53 2.50", "Ge52": "Cl76 2.19, Cl81 2.20"}, "loewdin_charges_e": {"Ge44": 0.01, "Ge45": -0.05, "Ge52": 0.58, "mean of all atoms": 0.04}, "gap_eV": {"r²SCAN+rVV10": 0.67, "HSE06-D3(BJ)": 1.03}, "dipole_e_Å": -0.96}, {"state": "the surface after the step", "is": "a minimum", "lengths_Å": {"Ge44–Ge45": 3.19}, "bonded_neighbours_Å": {"Ge44": "Ge36 2.44, Ge39 2.46, Si51 2.51", "Ge45": "Si37 2.42, Si40 2.45, Si53 2.50"}, "loewdin_charges_e": {"Ge44": 0.01, "Ge45": -0.05, "mean of all atoms": 0.04}, "gap_eV": {"r²SCAN+rVV10": 0.66, "HSE06-D3(BJ)": 1.02}, "band_edges_from_the_vacuum_eV": {"r²SCAN+rVV10": {"highest_filled": -6.33, "lowest_empty": -5.66}, "HSE06-D3(BJ)": {"highest_filled": -6.62, "lowest_empty": -5.59}}, "dipole_e_Å": -0.84}, {"state": "the leaving gas", "is": "a molecule of GeCl₂", "bonded_neighbours_Å": {"Ge52": "Cl81 2.18, Cl76 2.18"}, "loewdin_charges_e": {"Ge52": 0.61, "mean of all atoms": 0.05}, "homo_lumo_gap_eV": {"r²SCAN+rVV10": 3.62, "HSE06-D3(BJ)": 4.37}}]}, "structures": {"about": "Positions in Å of the reacting groups and the atoms that hold them, with the vacuum along +z. The minima and saddles are r²SCAN+rVV10's. The slab is periodic in its plane, so two bonded atoms may be printed a cell apart.", "the path's start": "Ge36 5.55 2.83 12.37; Si37 8.29 5.42 12.47; Ge39 8.30 0.00 12.64; Si40 11.13 2.78 12.50; Ge44 6.73 1.42 13.95; Ge45 9.73 4.08 13.97; Si51 4.91 0.47 15.17; Ge52 8.44 2.41 15.44; Si53 10.57 6.00 15.18; Cl76 9.05 3.01 17.44; Cl81 8.56 0.22 16.10", "saddle 1": "Ge36 5.62 2.77 12.43; Si37 8.24 5.48 12.41; Ge39 8.27 0.03 12.69; Si40 11.13 2.73 12.49; Ge44 7.01 1.63 14.11; Ge45 9.73 4.18 13.81; Si51 5.05 0.56 15.14; Ge52 9.35 2.04 15.89; Si53 10.54 6.02 15.18; Cl76 9.07 2.87 17.89; Cl81 8.38 0.05 16.35", "saddle 2": "Ge36 5.61 2.81 12.41; Si37 8.24 5.47 12.41; Ge39 8.34 0.01 12.58; Si40 11.08 2.77 12.56; Ge44 7.13 1.67 13.95; Ge45 9.40 3.94 13.90; Si51 5.19 0.59 15.13; Ge52 10.34 2.45 18.43; Si53 10.39 5.90 15.13; Cl76 10.97 1.38 20.24; Cl81 8.20 1.88 18.39", "the path's end": "Ge36 5.61 2.82 12.40; Si37 8.23 5.47 12.40; Ge39 8.34 0.01 12.59; Si40 11.08 2.77 12.55; Ge44 7.14 1.68 13.93; Ge45 9.38 3.93 13.88; Si51 5.21 0.61 15.13; Ge52 10.70 2.36 19.23; Si53 10.38 5.85 15.14; Cl76 10.61 0.54 20.44; Cl81 8.62 2.42 18.52"}, "notes_on_the_results": {"doubts": ["The layer is crowded, with a Cl of the reacting atom 2.98 Å from another atom's, and the energies include that strain or its relief.", "Another proposed path, which might be lower, came to nothing in DFT. What was to leave only moved into another bond."]}, "run_times": ["search for the lowest product with the learned potential PET-MAD and D3(BJ), 2 runs (82 atoms): 104 to 207 s each on 16 vCPUs (AMD EPYC, Intel Xeon).", "r²SCAN+rVV10 relaxation in our DFT code, with the learned potential PET-MAD choosing the steps, 9 runs (79 to 82 atoms): 36 to 188 s each on 16 vCPUs (AMD EPYC, AMD EPYC 9755, Intel Xeon, Intel Xeon Platinum 8375C).", "r²SCAN+rVV10 single point in our DFT code, with a search for lower electronic states, 15 runs (79 to 82 atoms): 76 to 518 s each on 16 vCPUs (AMD EPYC, AMD EPYC 9755, Intel Xeon).", "r²SCAN+rVV10 relaxation of a molecule in our DFT code, with the learned potential PET-MAD choosing the steps, 2 runs (2 to 3 atoms): 10 to 14 s each on 8 vCPUs (AMD EPYC).", "r²SCAN+rVV10 single point of a molecule in our DFT code, with a search for lower electronic states, 2 runs (2 to 3 atoms): 13 to 14 s each on 8 vCPUs (AMD EPYC).", "relaxations with the learned potential PET-MAD and D3(BJ) (82 atoms): 177 s on 8 vCPUs (AMD EPYC).", "search for the step's paths with the learned potential PET-MAD and D3(BJ) (82 atoms): 691 s on 16 vCPUs (AMD EPYC).", "starts for a second search with the learned potential PET-MAD and D3(BJ) (82 atoms): 237 s on 8 vCPUs (AMD EPYC).", "searches for saddles and their ends with a learned potential, and not DFT (82 atoms): 10 s on one shared H100.", "single points on a second search's paths with the learned potential PET-MAD and D3(BJ) (82 atoms): 37 s on 4 vCPUs (AMD EPYC).", "r²SCAN+rVV10 search for saddles and their ends in our DFT code, with the learned potential PET-MAD choosing the steps (82 atoms): 8,187 s on 16 vCPUs (AMD EPYC).", "first guesses at the step's saddles with the learned potential PET-MAD and D3(BJ) (82 atoms): 221 s on 16 vCPUs (Intel Xeon).", "relaxations with a learned potential, and not DFT (79 atoms): 7 s on one shared H100.", "checks of the proposed structures with the learned potential PET-MAD and D3(BJ) (82 atoms): 24 s on 8 vCPUs (AMD EPYC).", "rev-vdW-DF2 single point of a molecule in our DFT code, with a search for lower electronic states (3 atoms): 25 s on 8 vCPUs (AMD EPYC).", "RPBE single point of a molecule in our DFT code, with a search for lower electronic states (3 atoms): 17 s on 8 vCPUs (AMD EPYC).", "HSE06-D3(BJ) single point of a molecule in our DFT code, with a search for lower electronic states (3 atoms): 31 s on 8 vCPUs (AMD EPYC).", "rev-vdW-DF2 single point in our DFT code, with a search for lower electronic states, 2 runs (82 atoms): 56 to 72 s each on 16 vCPUs (AMD EPYC).", "RPBE single point in our DFT code, with a search for lower electronic states, 2 runs (82 atoms): 45 to 79 s each on 16 vCPUs (AMD EPYC, Intel Xeon).", "HSE06-D3(BJ) single point in our DFT code, with a search for lower electronic states, 2 runs (82 atoms): 19 to 21 s each on one H100.", "rev-vdW-DF2 single points on 4 structures in our DFT code, with a search for lower electronic states (82 atoms): 782 s on 16 vCPUs (Intel Xeon 6975P-C).", "RPBE single points on 4 structures in our DFT code, with a search for lower electronic states (82 atoms): 457 s on 16 vCPUs (Intel Xeon 6975P-C).", "HSE06-D3(BJ) single points on 4 structures in our DFT code, with a search for lower electronic states (82 atoms): 77 s on one H100.", "r²SCAN+rVV10 force constants by finite differences in our DFT code, 6 runs (79 to 82 atoms): 683 to 1,821 s each on 16 vCPUs (AMD EPYC, AMD EPYC 9755, Intel Xeon, Intel Xeon 6975P-C).", "r²SCAN+rVV10 force constants by finite differences in our DFT code (3 atoms): 31 s on 8 vCPUs (AMD EPYC).", "ωB97M-V single point in our DFT code, with a search for lower electronic states (82 atoms): 55 s on one H100.", "single points of a molecule or a capped cluster in HSE06-D3(BJ), ωB97M-V, r²SCAN+rVV10, in a triple-zeta basis, in our DFT code, 5 runs (32 atoms): 43 to 78 s each on 16 vCPUs (AMD EPYC, AMD EPYC 9755, Intel Xeon).", "single points of a molecule or a capped cluster in HSE06-D3(BJ), ωB97M-V, r²SCAN+rVV10, in a triple-zeta basis, in our DFT code, 2 runs (3 to 29 atoms): 4 to 71 s each on 8 vCPUs (AMD EPYC 9755)."]}